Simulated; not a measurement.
{"formula": "MnPO4", "space_group": "Pnma", "property": "shifts of the vibrations at Γ with pressure", "method": {"name": "harmonic modes at Γ, from force constants by displacements in r²SCAN+U, in cells with 2% less and more volume, with the shape and atoms relaxed, in the same magnetic order", "program": "The DFT code, with our own scripts for the modes and their slopes", "known_error": "We haven't tested a magnet's slopes against measurement, but in 14 insulators without moments, half of 62 measured slopes, all under 10 cm⁻¹ per GPa, were met within 0.4."}, "notes": ["A Grüneisen parameter is −d ln ν/d ln V, and a slope is that times the frequency over the bulk modulus, both at zero pressure and 0 K.", "Under 50 cm⁻¹ neither a Grüneisen parameter nor a slope counts as a value, since a small error in the forces can change them much.", "In our tests, two codes' Grüneisen parameters differed by up to 0.15 for lines above 170 cm⁻¹, and mostly by up to 0.4 for those from 90 to 150, and none under 90 was compared. For a line near 90 cm⁻¹ that pressure softens fast, they were −5.9 and −4.4.", "Polar modes are taken at their transverse frequencies.", "Wavevectors q are in the reciprocal axes of the conventional cell.", "The remaining notes are on the crystal's structure and ground state.", "In our tests on oxides, the gap in r²SCAN with a U missed measured ones by 0.5 eV on average, and was about as often too wide as too narrow.", "r²SCAN+U can choose the wrong magnetic order, or give one to a crystal that really has none."], "caution": "Some of these results are doubtful; see the notes after them.", "structure": {"cell": {"a": 9.681, "b": 5.941, "c": 4.812}, "sites": [["Mn", "4c", 0.2133, 0.25, 0.0839], ["P", "4c", 0.4023, 0.25, 0.6013], ["O", "4c", 0.0583, 0.25, 0.8505], ["O", "4c", 0.3773, 0.25, 0.2874], ["O", "8d", 0.1673, 0.5476, 0.2478]], "relaxed_in": "r²SCAN+U (U = 1.7 eV on Mn)", "starting_structure": "a calculated one from the Open Quantum Materials Database"}, "values": {"highest_mode_slope_cm-1_per_GPa": 5.1, "highest_mode_gruneisen_parameter": 0.21, "least_gruneisen_parameter_of_modes_from_50_cm-1": -1.66, "modes": [{"frequency_cm-1": 36, "symmetry": "Au", "allowed_in": "neither Raman nor infrared", "gruneisen_parameter": null, "slope_cm-1_per_GPa": null, "kinetic_energy_and_motion": "O 59%, P 22%, Mn 19%; shifts PO₄ groups"}, {"frequency_cm-1": 45, "symmetry": "B1g", "allowed_in": "Raman", "gruneisen_parameter": null, "slope_cm-1_per_GPa": null, "kinetic_energy_and_motion": "O 80%; turns PO₄ groups"}, {"frequency_cm-1": 73, "symmetry": "Ag", "allowed_in": "Raman", "gruneisen_parameter": 1.5, "slope_cm-1_per_GPa": 2.3, "kinetic_energy_and_motion": "O 44%, Mn 38%, P 18%"}, {"frequency_cm-1": 98, "symmetry": "B3g", "allowed_in": "Raman", "gruneisen_parameter": 0.7, "slope_cm-1_per_GPa": 1.4, "kinetic_energy_and_motion": "O 67%, Mn 29%; turns PO₄ groups"}, {"frequency_cm-1": 141, "symmetry": "B2g", "allowed_in": "Raman", "gruneisen_parameter": 1.3, "slope_cm-1_per_GPa": 3.9, "kinetic_energy_and_motion": "Mn 48%, O 31%, P 21%"}, {"frequency_cm-1": 144, "symmetry": "B3g", "allowed_in": "Raman", "gruneisen_parameter": 1.8, "slope_cm-1_per_GPa": 5.4, "kinetic_energy_and_motion": "O 65%, P 18%, Mn 17%"}, {"frequency_cm-1": 154, "symmetry": "Ag", "allowed_in": "Raman", "gruneisen_parameter": 1.4, "slope_cm-1_per_GPa": 4.3, "kinetic_energy_and_motion": "Mn 58%, O 26%, P 16%"}, {"frequency_cm-1": 159, "symmetry": "B1u", "allowed_in": "infrared", "gruneisen_parameter": 3.4, "slope_cm-1_per_GPa": 11.0, "kinetic_energy_and_motion": "Mn 72%, O 25%"}, {"frequency_cm-1": 166, "symmetry": "B3u", "allowed_in": "infrared", "gruneisen_parameter": 1.1, "slope_cm-1_per_GPa": 3.9, "kinetic_energy_and_motion": "Mn 38%, O 38%, P 24%"}, {"frequency_cm-1": 175, "symmetry": "B1g", "allowed_in": "Raman", "gruneisen_parameter": 0.89, "slope_cm-1_per_GPa": 3.2, "kinetic_energy_and_motion": "O 73%, Mn 22%; turns PO₄ groups"}, {"frequency_cm-1": 183, "symmetry": "Au", "allowed_in": "neither Raman nor infrared", "gruneisen_parameter": 0.41, "slope_cm-1_per_GPa": 1.6, "kinetic_energy_and_motion": "O 84%, Mn 15%; turns PO₄ groups"}, {"frequency_cm-1": 201, "symmetry": "B2g", "allowed_in": "Raman", "gruneisen_parameter": 0.49, "slope_cm-1_per_GPa": 2.0, "kinetic_energy_and_motion": "Mn 47%, O 44%"}, {"frequency_cm-1": 209, "symmetry": "B3u", "allowed_in": "infrared", "gruneisen_parameter": 2.73, "slope_cm-1_per_GPa": 11.7, "kinetic_energy_and_motion": "Mn 51%, O 41%"}, {"frequency_cm-1": 218, "symmetry": "B1u", "allowed_in": "infrared", "gruneisen_parameter": 1.6, "slope_cm-1_per_GPa": 7.2, "kinetic_energy_and_motion": "O 63%, Mn 31%"}, {"frequency_cm-1": 222, "symmetry": "B2g", "allowed_in": "Raman", "gruneisen_parameter": 1.5, "slope_cm-1_per_GPa": 6.9, "kinetic_energy_and_motion": "O 66%, Mn 25%"}, {"frequency_cm-1": 230, "symmetry": "B1g", "allowed_in": "Raman", "gruneisen_parameter": 0.83, "slope_cm-1_per_GPa": 3.9, "kinetic_energy_and_motion": "O 77%, P 19%; shifts PO₄ groups"}, {"frequency_cm-1": 234, "symmetry": "Ag", "allowed_in": "Raman", "gruneisen_parameter": 1.24, "slope_cm-1_per_GPa": 6.0, "kinetic_energy_and_motion": "O 43%, Mn 38%, P 19%"}, {"frequency_cm-1": 237, "symmetry": "Au", "allowed_in": "neither Raman nor infrared", "gruneisen_parameter": -0.62, "slope_cm-1_per_GPa": -3.0, "kinetic_energy_and_motion": "O 95%; turns PO₄ groups"}, {"frequency_cm-1": 238, "symmetry": "B2u", "allowed_in": "infrared", "gruneisen_parameter": 0.62, "slope_cm-1_per_GPa": 3.0, "kinetic_energy_and_motion": "O 98%; turns PO₄ groups"}, {"frequency_cm-1": 255, "symmetry": "B3g", "allowed_in": "Raman", "gruneisen_parameter": -0.07, "slope_cm-1_per_GPa": -0.4, "kinetic_energy_and_motion": "O 58%, Mn 37%"}, {"frequency_cm-1": 256, "symmetry": "B2u", "allowed_in": "infrared", "gruneisen_parameter": -0.46, "slope_cm-1_per_GPa": -2.4, "kinetic_energy_and_motion": "O 57%, Mn 41%"}, {"frequency_cm-1": 299, "symmetry": "B1u", "allowed_in": "infrared", "gruneisen_parameter": 0.62, "slope_cm-1_per_GPa": 3.8, "kinetic_energy_and_motion": "O 65%, P 34%; shifts PO₄ groups"}, {"frequency_cm-1": 301, "symmetry": "B1g", "allowed_in": "Raman", "gruneisen_parameter": -1.66, "slope_cm-1_per_GPa": -10.3, "kinetic_energy_and_motion": "Mn 57%, O 42%; stretches Mn–O"}, {"frequency_cm-1": 306, "symmetry": "B2u", "allowed_in": "infrared", "gruneisen_parameter": 0.83, "slope_cm-1_per_GPa": 5.2, "kinetic_energy_and_motion": "O 91%"}, {"frequency_cm-1": 307, "symmetry": "Ag", "allowed_in": "Raman", "gruneisen_parameter": 0.73, "slope_cm-1_per_GPa": 4.6, "kinetic_energy_and_motion": "O 54%, Mn 37%"}, {"frequency_cm-1": 308, "symmetry": "B2g", "allowed_in": "Raman", "gruneisen_parameter": 1.3, "slope_cm-1_per_GPa": 8.2, "kinetic_energy_and_motion": "O 61%, P 21%, Mn 19%; shifts PO₄ groups"}, {"frequency_cm-1": 310, "symmetry": "Au", "allowed_in": "neither Raman nor infrared", "gruneisen_parameter": -0.98, "slope_cm-1_per_GPa": -6.2, "kinetic_energy_and_motion": "Mn 54%, O 44%; stretches Mn–O"}, {"frequency_cm-1": 316, "symmetry": "B3g", "allowed_in": "Raman", "gruneisen_parameter": -0.23, "slope_cm-1_per_GPa": -1.5, "kinetic_energy_and_motion": "O 92%"}, {"frequency_cm-1": 347, "symmetry": "B3u", "allowed_in": "infrared", "gruneisen_parameter": 0.75, "slope_cm-1_per_GPa": 5.4, "kinetic_energy_and_motion": "O 86%; turns PO₄ groups"}, {"frequency_cm-1": 359, "symmetry": "Ag", "allowed_in": "Raman", "gruneisen_parameter": 0.54, "slope_cm-1_per_GPa": 4.0, "kinetic_energy_and_motion": "O 89%; turns PO₄ groups"}, {"frequency_cm-1": 374, "symmetry": "B1g", "allowed_in": "Raman", "gruneisen_parameter": -0.11, "slope_cm-1_per_GPa": -0.8, "kinetic_energy_and_motion": "O 98%; bends PO₄ groups"}, {"frequency_cm-1": 379, "symmetry": "B3u", "allowed_in": "infrared", "gruneisen_parameter": 0.47, "slope_cm-1_per_GPa": 3.7, "kinetic_energy_and_motion": "O 50%, Mn 43%"}, {"frequency_cm-1": 398, "symmetry": "Au", "allowed_in": "neither Raman nor infrared", "gruneisen_parameter": 0.23, "slope_cm-1_per_GPa": 1.9, "kinetic_energy_and_motion": "O 98%; bends PO₄ groups"}, {"frequency_cm-1": 407, "symmetry": "B3g", "allowed_in": "Raman", "gruneisen_parameter": 0.54, "slope_cm-1_per_GPa": 4.6, "kinetic_energy_and_motion": "O 86%; stretches Mn–O"}, {"frequency_cm-1": 409, "symmetry": "B2g", "allowed_in": "Raman", "gruneisen_parameter": 0.23, "slope_cm-1_per_GPa": 2.0, "kinetic_energy_and_motion": "O 46%, Mn 37%, P 17%"}, {"frequency_cm-1": 422, "symmetry": "B2u", "allowed_in": "infrared", "gruneisen_parameter": 0.38, "slope_cm-1_per_GPa": 3.3, "kinetic_energy_and_motion": "O 84%; bends PO₄ groups"}, {"frequency_cm-1": 428, "symmetry": "B1u", "allowed_in": "infrared", "gruneisen_parameter": 0.32, "slope_cm-1_per_GPa": 2.8, "kinetic_energy_and_motion": "O 52%, Mn 41%"}, {"frequency_cm-1": 496, "symmetry": "Au", "allowed_in": "neither Raman nor infrared", "gruneisen_parameter": 0.04, "slope_cm-1_per_GPa": 0.4, "kinetic_energy_and_motion": "O 61%, P 30%; bends PO₄ groups"}, {"frequency_cm-1": 500, "symmetry": "B2u", "allowed_in": "infrared", "gruneisen_parameter": -0.06, "slope_cm-1_per_GPa": -0.6, "kinetic_energy_and_motion": "O 68%, P 31%; bends PO₄ groups"}, {"frequency_cm-1": 513, "symmetry": "Ag", "allowed_in": "Raman", "gruneisen_parameter": 0.23, "slope_cm-1_per_GPa": 2.5, "kinetic_energy_and_motion": "O 90%; bends PO₄ groups"}, {"frequency_cm-1": 524, "symmetry": "B1u", "allowed_in": "infrared", "gruneisen_parameter": 0.31, "slope_cm-1_per_GPa": 3.3, "kinetic_energy_and_motion": "O 95%; bends PO₄ groups"}, {"frequency_cm-1": 525, "symmetry": "B2g", "allowed_in": "Raman", "gruneisen_parameter": 0.33, "slope_cm-1_per_GPa": 3.6, "kinetic_energy_and_motion": "O 96%; bends PO₄ groups"}, {"frequency_cm-1": 533, "symmetry": "B3u", "allowed_in": "infrared", "gruneisen_parameter": 0.26, "slope_cm-1_per_GPa": 2.9, "kinetic_energy_and_motion": "O 91%; bends PO₄ groups"}, {"frequency_cm-1": 540, "symmetry": "B1g", "allowed_in": "Raman", "gruneisen_parameter": 0.16, "slope_cm-1_per_GPa": 1.8, "kinetic_energy_and_motion": "O 73%, P 22%; bends PO₄ groups"}, {"frequency_cm-1": 545, "symmetry": "B3g", "allowed_in": "Raman", "gruneisen_parameter": 0.1, "slope_cm-1_per_GPa": 1.1, "kinetic_energy_and_motion": "O 75%, P 25%; bends PO₄ groups"}, {"frequency_cm-1": 592, "symmetry": "B1u", "allowed_in": "infrared", "gruneisen_parameter": 0.24, "slope_cm-1_per_GPa": 3.0, "kinetic_energy_and_motion": "O 68%, P 24%; bends PO₄ groups"}, {"frequency_cm-1": 594, "symmetry": "Ag", "allowed_in": "Raman", "gruneisen_parameter": 0.12, "slope_cm-1_per_GPa": 1.5, "kinetic_energy_and_motion": "O 64%, P 27%; bends PO₄ groups"}, {"frequency_cm-1": 597, "symmetry": "B3u", "allowed_in": "infrared", "gruneisen_parameter": 0.28, "slope_cm-1_per_GPa": 3.4, "kinetic_energy_and_motion": "O 65%, P 27%; bends PO₄ groups"}, {"frequency_cm-1": 603, "symmetry": "B2g", "allowed_in": "Raman", "gruneisen_parameter": 0.32, "slope_cm-1_per_GPa": 3.9, "kinetic_energy_and_motion": "O 70%, P 22%; bends PO₄ groups"}, {"frequency_cm-1": 644, "symmetry": "B1u", "allowed_in": "infrared", "gruneisen_parameter": 0.15, "slope_cm-1_per_GPa": 2.0, "kinetic_energy_and_motion": "O 68%, P 26%; bends PO₄ groups"}, {"frequency_cm-1": 658, "symmetry": "Ag", "allowed_in": "Raman", "gruneisen_parameter": 0.28, "slope_cm-1_per_GPa": 3.8, "kinetic_energy_and_motion": "O 67%, P 25%; bends PO₄ groups"}, {"frequency_cm-1": 681, "symmetry": "B2g", "allowed_in": "Raman", "gruneisen_parameter": 0.19, "slope_cm-1_per_GPa": 2.6, "kinetic_energy_and_motion": "O 66%, P 23%; bends PO₄ groups"}, {"frequency_cm-1": 682, "symmetry": "B3u", "allowed_in": "infrared", "gruneisen_parameter": 0.24, "slope_cm-1_per_GPa": 3.3, "kinetic_energy_and_motion": "O 63%, P 23%; bends PO₄ groups"}, {"frequency_cm-1": 925, "symmetry": "B2u", "allowed_in": "infrared", "gruneisen_parameter": -0.03, "slope_cm-1_per_GPa": -0.7, "kinetic_energy_and_motion": "O 60%, P 40%; stretches P–O antisymmetrically"}, {"frequency_cm-1": 931, "symmetry": "B3g", "allowed_in": "Raman", "gruneisen_parameter": -0.02, "slope_cm-1_per_GPa": -0.4, "kinetic_energy_and_motion": "O 57%, P 43%; stretches P–O antisymmetrically"}, {"frequency_cm-1": 973, "symmetry": "Au", "allowed_in": "neither Raman nor infrared", "gruneisen_parameter": 0.14, "slope_cm-1_per_GPa": 2.7, "kinetic_energy_and_motion": "O 59%, P 41%; stretches P–O antisymmetrically"}, {"frequency_cm-1": 980, "symmetry": "B3u", "allowed_in": "infrared", "gruneisen_parameter": 0.11, "slope_cm-1_per_GPa": 2.2, "kinetic_energy_and_motion": "O 95%; stretches P–O"}, {"frequency_cm-1": 982, "symmetry": "B1g", "allowed_in": "Raman", "gruneisen_parameter": 0.15, "slope_cm-1_per_GPa": 3.1, "kinetic_energy_and_motion": "O 56%, P 43%; stretches P–O antisymmetrically"}, {"frequency_cm-1": 989, "symmetry": "Ag", "allowed_in": "Raman", "gruneisen_parameter": 0.06, "slope_cm-1_per_GPa": 1.3, "kinetic_energy_and_motion": "O 94%; stretches P–O"}, {"frequency_cm-1": 990, "symmetry": "B1u", "allowed_in": "infrared", "gruneisen_parameter": 0.07, "slope_cm-1_per_GPa": 1.4, "kinetic_energy_and_motion": "O 97%; stretches P–O symmetrically"}, {"frequency_cm-1": 1000, "symmetry": "B2g", "allowed_in": "Raman", "gruneisen_parameter": 0.09, "slope_cm-1_per_GPa": 1.9, "kinetic_energy_and_motion": "O 92%; stretches P–O"}, {"frequency_cm-1": 1003, "symmetry": "Ag", "allowed_in": "Raman", "gruneisen_parameter": 0.27, "slope_cm-1_per_GPa": 5.7, "kinetic_energy_and_motion": "O 63%, P 37%; stretches P–O antisymmetrically"}, {"frequency_cm-1": 1012, "symmetry": "B3u", "allowed_in": "infrared", "gruneisen_parameter": 0.26, "slope_cm-1_per_GPa": 5.3, "kinetic_energy_and_motion": "O 64%, P 36%; stretches P–O antisymmetrically"}, {"frequency_cm-1": 1034, "symmetry": "B1u", "allowed_in": "infrared", "gruneisen_parameter": 0.33, "slope_cm-1_per_GPa": 7.1, "kinetic_energy_and_motion": "O 64%, P 36%; stretches P–O antisymmetrically"}, {"frequency_cm-1": 1034, "symmetry": "B2g", "allowed_in": "Raman", "gruneisen_parameter": 0.26, "slope_cm-1_per_GPa": 5.6, "kinetic_energy_and_motion": "O 64%, P 36%; stretches P–O antisymmetrically"}, {"frequency_cm-1": 1051, "symmetry": "Ag", "allowed_in": "Raman", "gruneisen_parameter": 0.31, "slope_cm-1_per_GPa": 6.8, "kinetic_energy_and_motion": "O 66%, P 34%; stretches P–O antisymmetrically"}, {"frequency_cm-1": 1089, "symmetry": "B2g", "allowed_in": "Raman", "gruneisen_parameter": 0.21, "slope_cm-1_per_GPa": 4.8, "kinetic_energy_and_motion": "O 65%, P 35%; stretches P–O antisymmetrically"}, {"frequency_cm-1": 1098, "symmetry": "B3u", "allowed_in": "infrared", "gruneisen_parameter": 0.13, "slope_cm-1_per_GPa": 3.0, "kinetic_energy_and_motion": "O 65%, P 35%; stretches P–O antisymmetrically"}, {"frequency_cm-1": 1181, "symmetry": "B1u", "allowed_in": "infrared", "gruneisen_parameter": 0.21, "slope_cm-1_per_GPa": 5.1, "kinetic_energy_and_motion": "O 61%, P 39%; stretches P–O antisymmetrically"}], "bulk_modulus_GPa": 49, "percent_change_of_axes_for_1_percent_of_volume": {"a": 0.32, "b": 0.28, "c": 0.41}}, "ground_state": {"method": "r²SCAN+U", "program": "dft", "energy_above_hull_meV_per_atom": 16, "magnetic_order": "antiferromagnetic"}, "notes_on_the_results": {"notes": ["Its harmonic spectrum, by frozen waves, has a mode of 16i cm⁻¹ at q = (1/2, 0, 0), so the crystal may distort at 0 K, and all of this is for the undistorted structure.", "The remaining notes are on the crystal's structure and ground state.", "The crystal lies 16 meV per atom above another structure of this formula, one built by analogy with a form of MnAsO₄, in space group P2_1/c."]}, "run_times": {"this_property": ["r²SCAN+U relaxation in a fixed cell, 6 runs (24 atoms, 144 k-points, spin-polarised): from 35 s (2 steps) to 90 s (6 steps) on 16 vCPUs (AMD EPYC), summing to 6.8 min.", "r²SCAN+U finite-difference Γ-point phonons with their ground state, 3 runs (24 atoms, 48 k-points, spin-polarised): 6.1 to 7.5 min each on 16 vCPUs (AMD EPYC), summing to 21 min.", "Together these used 7.3 vCPU-hours."]}}